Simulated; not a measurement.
{"series": "Guests in place of Mo at the coincidence interface of tetragonal MoSi2(110) with Ru(0001)", "what_changes": "the guest", "about": "These values are gathered from the members' own records, and the series may have further members that aren't given here. A pair of members is compared in the methods that have both. The methods disagree on it if two put it in opposite orders, each by more than any stated margin, and it's otherwise too close to tell if one is within that margin. Signs are counted likewise. A percentage is null where the mean size is within the margin. Agreement between methods doesn't show that they're right.", "quantities": [{"quantity": "segregation energy, in eV: the guest's lowest form at the interface less its lowest in the bulk, so negative where it's bound", "methods_and_checks": ["r²SCAN relaxations, from a learned potential's search, with the other methods as single points on those structures, scaled to their own lattices. They're at 0 K, with one guest in a small periodic cell. A guest is kept to its named sort of site, in the bulk too, though it may prefer another. In our tests on 6 cases at interfaces, twice the area moved the lowest segregation energy by 0.04 eV on average (8% of the mean size, and at most 0.11 eV), and the change in the work of separation by 0.07 eV on average (8% of the mean size, and at most 0.18 eV). Harder searches on other potentials found a form over 0.05 eV lower, in the bulk or at the interface, in none of 20 random cases, and on the faces in 4 of 20. None of those tests had a compound wire or SiO2. The perfect crystal's energy, from which a segregation energy counts, is corrected to a cell of 432 sites, by a method's own change there, or else by that of r²SCAN (or RPBE, for RPBE+D4). In MoSi2 and WSi2 a defect's energy can converge slowly with the cell's size. So a weak binding's sign may differ at a lower coverage. Too few measurements could be compared to pass or fail our segregation energies at interfaces. Against the only one, a loosely measured enthalpy at Al's interface with Al₂O₃, r²SCAN bound the guest too weakly, by 57% of the measured size."], "members": [{"member": "Al in place of Mo", "note": "Some forms at the interface were set aside, since their host stayed below the clean cell's energy without the guest. So that cell isn't its own lowest form. A form at the interface that relaxed about 1.9 eV lower isn't counted, since in it the host took a lower form of its own, whose gain isn't in that figure.", "r²SCAN": -2.4, "PBEsol": -2.16, "RPBE": -2.16}, {"member": "Si in place of Mo", "note": "Some forms at the interface were set aside, since their host stayed below the clean cell's energy without the guest. So that cell isn't its own lowest form. A form at the interface that relaxed about 2.0 eV lower isn't counted, since in it the host took a lower form of its own, whose gain isn't in that figure.", "r²SCAN": -3.65, "PBEsol": -3.35, "RPBE": -3.3}, {"member": "P in place of Mo", "r²SCAN": -3.64, "PBEsol": -3.32, "RPBE": -3.17}, {"member": "S in place of Mo", "r²SCAN": -3.38, "PBEsol": -2.99, "RPBE": -2.94}, {"member": "Cl in place of Mo", "r²SCAN": -3.2, "PBEsol": -2.86, "RPBE": -2.83}], "agreement": {"margin": 0.05, "all methods": {"on_each_member's_sign": {"agree": 5, "disagree": 0}, "on_each_pair's_order": {"agree": 9, "disagree": 0, "too_close_to_tell": 1}}, "PBEsol against r²SCAN": {"on_each_member's_sign": {"agree": 5, "disagree": 0}, "on_each_pair's_order": {"agree": 9, "disagree": 0, "too_close_to_tell": 1}, "mean_difference": 0.318, "mean_absolute_difference_as_percent_of_the_mean_size": 9.8, "mean_absolute_difference_in_changes_between_members_as_percent_of_their_mean_size": 11.6}, "RPBE against r²SCAN": {"on_each_member's_sign": {"agree": 5, "disagree": 0}, "on_each_pair's_order": {"agree": 9, "disagree": 0, "too_close_to_tell": 1}, "mean_difference": 0.374, "mean_absolute_difference_as_percent_of_the_mean_size": 11.5, "mean_absolute_difference_in_changes_between_members_as_percent_of_their_mean_size": 18.7}}}, {"quantity": "change in the ideal work of separation, in eV for each guest, when the interface is parted into two free faces, with the guest on the face of the wire", "methods_and_checks": ["r²SCAN relaxations, from a learned potential's search, with the other methods as single points on those structures, scaled to their own lattices. They're at 0 K, with one guest in a small periodic cell. A guest is kept to its named sort of site, in the bulk too, though it may prefer another. In our tests on 6 cases at interfaces, twice the area moved the lowest segregation energy by 0.04 eV on average (8% of the mean size, and at most 0.11 eV), and the change in the work of separation by 0.07 eV on average (8% of the mean size, and at most 0.18 eV). Harder searches on other potentials found a form over 0.05 eV lower, in the bulk or at the interface, in none of 20 random cases, and on the faces in 4 of 20. None of those tests had a compound wire or SiO2. This sort missed its lab check, of the sign of a guest's effect on adhesion. With the guest in the lowest form that counted on either face, r²SCAN (in some cases r²SCAN+rVV10) had the right sign in 12 of 13 cases where it lowers a measured adhesion, and in 6 of 11 where it raises one (3 of 11 before we found values on oxides' faces unsound, and stopped counting them). With the guest kept on the wire's face those were 9 of 13 and 9 of 11. Most of the measurements are loose, and a bare face can be far more reactive than a real one."], "members": [{"member": "Al in place of Mo", "note": "Some forms at the interface were set aside, since their host stayed below the clean cell's energy without the guest. So that cell isn't its own lowest form. A form at the interface that relaxed about 1.9 eV lower isn't counted, since in it the host took a lower form of its own, whose gain isn't in that figure. The clean MoSi2 parts more easily within itself, so this isn't where the joint would break, and its own atoms may also gain by staying on the other face.", "r²SCAN": -0.85, "PBEsol": -1.0, "RPBE": -0.81}, {"member": "Si in place of Mo", "note": "Some forms at the interface were set aside, since their host stayed below the clean cell's energy without the guest. So that cell isn't its own lowest form. A form at the interface that relaxed about 2.0 eV lower isn't counted, since in it the host took a lower form of its own, whose gain isn't in that figure. The clean MoSi2 parts more easily within itself, so this isn't where the joint would break, and its own atoms may also gain by staying on the other face.", "r²SCAN": -0.88, "PBEsol": -0.89, "RPBE": -0.81}, {"member": "P in place of Mo", "note": "The clean MoSi2 parts more easily within itself, so this isn't where the joint would break, and its own atoms may also gain by staying on the other face.", "r²SCAN": -2.2, "PBEsol": -1.85, "RPBE": -2.11}, {"member": "S in place of Mo", "note": "The clean MoSi2 parts more easily within itself, so this isn't where the joint would break, and its own atoms may also gain by staying on the other face.", "r²SCAN": -3.22, "PBEsol": -3.02, "RPBE": -3.16}, {"member": "Cl in place of Mo", "note": "The clean MoSi2 parts more easily within itself, so this isn't where the joint would break, and its own atoms may also gain by staying on the other face.", "r²SCAN": -3.64, "PBEsol": -3.46, "RPBE": -3.63}], "agreement": {"margin": 0.05, "all methods": {"on_each_member's_sign": {"agree": 5, "disagree": 0}, "on_each_pair's_order": {"agree": 9, "disagree": 0, "too_close_to_tell": 1}}, "PBEsol against r²SCAN": {"on_each_member's_sign": {"agree": 5, "disagree": 0}, "on_each_pair's_order": {"agree": 9, "disagree": 0, "too_close_to_tell": 1}, "mean_difference": 0.114, "mean_absolute_difference_as_percent_of_the_mean_size": 8.2, "mean_absolute_difference_in_changes_between_members_as_percent_of_their_mean_size": 15.3}, "RPBE against r²SCAN": {"on_each_member's_sign": {"agree": 5, "disagree": 0}, "on_each_pair's_order": {"agree": 9, "disagree": 0, "too_close_to_tell": 1}, "mean_difference": 0.054, "mean_absolute_difference_as_percent_of_the_mean_size": 2.5, "mean_absolute_difference_in_changes_between_members_as_percent_of_their_mean_size": 2.4}}}, {"quantity": "change in the ideal work of separation, in eV for each guest, when the interface is parted into two free faces, with the guest on the face of the other material", "methods_and_checks": ["r²SCAN relaxations, from a learned potential's search, with the other methods as single points on those structures, scaled to their own lattices. They're at 0 K, with one guest in a small periodic cell. A guest is kept to its named sort of site, in the bulk too, though it may prefer another. In our tests on 6 cases at interfaces, twice the area moved the lowest segregation energy by 0.04 eV on average (8% of the mean size, and at most 0.11 eV), and the change in the work of separation by 0.07 eV on average (8% of the mean size, and at most 0.18 eV). Harder searches on other potentials found a form over 0.05 eV lower, in the bulk or at the interface, in none of 20 random cases, and on the faces in 4 of 20. None of those tests had a compound wire or SiO2. This sort missed its lab check, of the sign of a guest's effect on adhesion. With the guest in the lowest form that counted on either face, r²SCAN (in some cases r²SCAN+rVV10) had the right sign in 12 of 13 cases where it lowers a measured adhesion, and in 6 of 11 where it raises one (3 of 11 before we found values on oxides' faces unsound, and stopped counting them). With the guest kept on the wire's face those were 9 of 13 and 9 of 11. Most of the measurements are loose, and a bare face can be far more reactive than a real one."], "members": [{"member": "Al in place of Mo", "note": "Some forms at the interface were set aside, since their host stayed below the clean cell's energy without the guest. So that cell isn't its own lowest form. A form at the interface that relaxed about 1.9 eV lower isn't counted, since in it the host took a lower form of its own, whose gain isn't in that figure. The clean MoSi2 parts more easily within itself, so this isn't where the joint would break, and its own atoms may also gain by staying on the other face.", "r²SCAN": -0.54, "PBEsol": -0.66, "RPBE": -0.43}, {"member": "Si in place of Mo", "note": "Some forms at the interface were set aside, since their host stayed below the clean cell's energy without the guest. So that cell isn't its own lowest form. A form at the interface that relaxed about 2.0 eV lower isn't counted, since in it the host took a lower form of its own, whose gain isn't in that figure. The clean MoSi2 parts more easily within itself, so this isn't where the joint would break, and its own atoms may also gain by staying on the other face.", "r²SCAN": -1.58, "PBEsol": -1.4, "RPBE": -1.34}, {"member": "P in place of Mo", "note": "The clean MoSi2 parts more easily within itself, so this isn't where the joint would break, and its own atoms may also gain by staying on the other face.", "r²SCAN": -3.01, "PBEsol": -2.75, "RPBE": -2.7}, {"member": "S in place of Mo", "note": "The clean MoSi2 parts more easily within itself, so this isn't where the joint would break, and its own atoms may also gain by staying on the other face.", "r²SCAN": -3.7, "PBEsol": -3.6, "RPBE": -3.49}, {"member": "Cl in place of Mo", "note": "The clean MoSi2 parts more easily within itself, so this isn't where the joint would break, and its own atoms may also gain by staying on the other face.", "r²SCAN": -4.4, "PBEsol": -4.21, "RPBE": -4.17}], "agreement": {"margin": 0.05, "all methods": {"on_each_member's_sign": {"agree": 5, "disagree": 0}, "on_each_pair's_order": {"agree": 10, "disagree": 0}}, "PBEsol against r²SCAN": {"on_each_member's_sign": {"agree": 5, "disagree": 0}, "on_each_pair's_order": {"agree": 10, "disagree": 0}, "mean_difference": 0.122, "mean_absolute_difference_as_percent_of_the_mean_size": 6.4, "mean_absolute_difference_in_changes_between_members_as_percent_of_their_mean_size": 8.6}, "RPBE against r²SCAN": {"on_each_member's_sign": {"agree": 5, "disagree": 0}, "on_each_pair's_order": {"agree": 10, "disagree": 0}, "mean_difference": 0.22, "mean_absolute_difference_as_percent_of_the_mean_size": 8.3, "mean_absolute_difference_in_changes_between_members_as_percent_of_their_mean_size": 4.4}}}]}